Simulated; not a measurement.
{"formula": "Mg8SnBi2", "space_group": "C2/m", "property": "Bader charges", "method": {"name": "r²SCAN, with Bader's analysis of the density", "program": "our DFT code", "known_error": "In our tests on over 100 crystals, our DFT code's and VASP's mean charges of an element differed by 0.01 e in the median, and by about 0.3 e at most, in perchlorates, where our DFT code's match a calculation with all the electrons."}, "notes": ["Sites are numbered by element in the order of the structure's list, and are given only where an element's atoms differ by 0.05 e or more.", "A Bader charge is not an oxidation state: in a salt it's usually smaller, and in an alloy it also counts how the atoms share the space.", "Our own script averages the atoms' charges, and gives any maximum of the density on a bond between two like atoms of a non-metal or metalloid to those atoms.", "Electrons between the atoms, as in an electride, count as an atom's unless the density has a maximum there.", "The values leave out spin–orbit coupling."], "structure": {"cell": {"a": 16.139, "b": 4.485, "c": 7.6, "beta": 105.63}, "sites": [["Mg", "4i", 0.0924, 0, 0.4501], ["Mg", "4i", 0.1755, 0, 0.9065], ["Mg", "4i", 0.3702, 0, 0.8285], ["Mg", "4i", 0.4602, 0, 0.2801], ["Sn", "2a", 0, 0, 0], ["Bi", "4i", 0.2717, 0, 0.3077]], "relaxed_in": "r²SCAN", "starting_structure": "a calculated one from the Alexandria database"}, "values": {"mean_charges_e": {"Mg": 1.02, "Sn": -3.17, "Bi": -2.48}, "charges_of_unlike_sites_e": {"Mg1": 0.85, "Mg2": 1.39, "Mg3": 1.17, "Mg4": 0.65}, "mean_basin_volumes_Å3": {"Mg": 12.8, "Sn": 56.0, "Bi": 53.3}}, "ground_state": {"method": "r²SCAN", "program": "our DFT code", "energy_above_hull_meV_per_atom": 113, "magnetic_order": "none"}, "run_times": {"this_property": ["Our DFT code, r²SCAN single point with Bader charges (11 atoms, 392 k-points): 18 s on 16 vCPUs (AMD EPYC)."]}}